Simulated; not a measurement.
{"formula": "Zn2P4O12·8H2O", "space_group": "P-1", "property": "Bader charges", "method": {"name": "r²SCAN, with Bader's analysis of the density", "program": "our DFT code", "known_error": "In our tests on over 100 crystals, our DFT code's and VASP's mean charges of an element differed by 0.01 e in the median, and by about 0.3 e at most, in perchlorates, where our DFT code's match a calculation with all the electrons."}, "notes": ["Sites are numbered by element in the order of the structure's list, and are given only where an element's atoms differ by 0.05 e or more.", "A Bader charge is not an oxidation state: in a salt it's usually smaller, and in an alloy it also counts how the atoms share the space.", "Our own script averages the atoms' charges, and gives any maximum of the density on a bond between two like atoms of a non-metal or metalloid to those atoms.", "The remaining notes are on the crystal's structure and ground state.", "A real form can lie above another if it is made at high pressure or temperature. DFT can also misrank two forms, as r²SCAN puts rutile above anatase, and hcp Co above bcc.", "The gap in r²SCAN is typically 20 to 30% too narrow, by our tests."], "caution": "The crystal's structure or ground state is in some doubt; see the notes after the results.", "structure": {"cell": {"a": 7.066, "b": 7.121, "c": 8.619, "alpha": 101.37, "beta": 106.2, "gamma": 96.43}, "sites": [["Zn", "1a", 0, 0, 0], ["Zn", "1g", 0, 0.5, 0.5], ["H", "2i", 0.0228, 0.3553, 0.7778], ["H", "2i", 0.1685, 0.5441, 0.26], ["H", "2i", 0.1997, 0.7724, 0.8679], ["H", "2i", 0.2527, 0.324, 0.0216], ["H", "2i", 0.2702, 0.1704, 0.8721], ["H", "2i", 0.3323, 0.8756, 0.0542], ["H", "2i", 0.4213, 0.6519, 0.1801], ["H", "2i", 0.4867, 0.4788, 0.712], ["P", "2i", 0.2703, 0.175, 0.4157], ["P", "2i", 0.34, 0.9054, 0.6302], ["O", "2i", 0.0452, 0.5605, 0.2872], ["O", "2i", 0.1679, 0.1314, 0.2351], ["O", "2i", 0.1729, 0.2227, 0.9225], ["O", "2i", 0.1975, 0.8133, 0.9826], ["O", "2i", 0.2143, 0.985, 0.4796], ["O", "2i", 0.2026, 0.7487, 0.6566], ["O", "2i", 0.2429, 0.3515, 0.5275], ["O", "2i", 0.395, 0.5221, 0.1971], ["O", "2i", 0.4461, 0.0705, 0.7771], ["O", "2i", 0.5082, 0.1949, 0.4521]], "relaxed_in": "r²SCAN", "starting_structure": "a calculated one from the Materials Project"}, "values": {"mean_charges_e": {"Zn": 1.49, "H": 0.63, "P": 3.88, "O": -1.43}, "charges_of_unlike_sites_e": {"O1": -1.25, "O2": -1.53, "O3": -1.25, "O4": -1.25, "O5": -1.6, "O6": -1.53, "O7": -1.52, "O8": -1.23, "O9": -1.55, "O10": -1.61}, "mean_basin_volumes_Å3": {"Zn": 8.7, "H": 1.9, "P": 2.9, "O": 16.8}}, "ground_state": {"method": "r²SCAN", "program": "our DFT code", "energy_above_hull_meV_per_atom": 22, "magnetic_order": "none"}, "notes_on_the_results": {"notes": ["The remaining notes are on the crystal's structure and ground state.", "The crystal lies 22 meV per atom above another structure of this formula, one from the Materials Project in space group P2_1/c."]}, "run_times": {"this_property": ["Our DFT code, r²SCAN single point with Bader charges (42 atoms, 120 k-points): 32 s on 16 vCPUs (AMD EPYC)."]}}